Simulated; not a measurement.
{"film": "amorphous Si₂N₂O", "guest": "Cr", "charge": "0", "method": "Plane-wave PAW DFT in our DFT code, at Γ, in fixed periodic cells with one added atom of the guest. Many starts were proposed by a learned potential, and r²SCAN found every structure here, with a cutoff of 330 eV, coarse grids and a held total spin. Energies are single points at those structures, with a free spin and the program's search for lower electronic states, in r²SCAN, r²SCAN+rVV10 and PBEsol at 570 eV, and in HSE06 and DD-PBE0 at 510 eV. (The cutoffs are smooth, and the program's warnings quote their upper ends, 10% higher.) Another method may prefer another site, spin or path than r²SCAN's. DD-PBE0 is PBE0 with 1/ε∞ of exact exchange, here 0.3. A full shell with a wide gap was tested for a magnetic state only in r²SCAN. There is no spin–orbit coupling, and no thermal or zero-point term. A cell's highest filled and lowest empty Kohn–Sham levels are given where they lie at the guest, shifted for its images, which can put them outside the gap.", "cells": "The film is modelled by 6 periodic cells, with no surface, which were chosen from 32 for a low energy, a wide gap and few dangling bonds. First the learned potential PET-MAD-S 1.6 quenched 1 from the melt at a median rate of about 60 K/ps, with springs to keep hot anions from pairing; learned NEP potentials quenched 5 from the melt at a median rate of about 4 K/ps and a chosen density, with springs against gas molecules, and the learned PET-MAD-S 1.6 annealed those. r²SCAN, in an earlier build of our DFT code, then aged each by keeping whichever of over 100 local disturbances lowered it, and r²SCAN+rVV10 relaxed it to zero stress. This record uses 3 of them.", "check_against_measurements": "This film and charge haven't been checked. In the method's main check, which it missed, singly charged ions' barriers in SiO₂ and As₂Se₃ were about a quarter too low. Six looser comparisons were from 56% too low to 31% too high, and four disputed or doubtful measurements were missed by factors of 2 to 9.", "known_errors": "Cells' barriers scatter by a median 21% of their mean. A missed chain leaves a barrier too high, and a missed site too low. Searched twice as hard from another seed, 11 barriers under 2.8 eV moved by a mean of 7% (37% at worst). Higher ones are usually too high: 11 moved by a mean of 12% (39% at worst), mostly downwards. The RPA, at r²SCAN's structures, differed from 113 full shells' barriers by a mean of 4%, and VASP's r²SCAN from 14 barriers by 1%. In cells four times as large, 9 barriers at charge +1 moved by a mean of 1.4%, and 3 other saddles weren't found again. Real films have rarer and deeper traps, and other defects, than a few small cells do.", "film_alone": {"atoms_in_a_cell": {"N": 44, "O": 22, "Si": 44}, "density_g_per_cm3": 2.84, "r²SCAN_permittivity_at_Γ_as_a_median_of_three_cells": {"static": 6.3, "optical": 3.3}, "gap_at_Γ_eV": {"r²SCAN": 3.74, "r²SCAN+rVV10": 3.68, "PBEsol": 3.19, "HSE06": 4.68, "DD-PBE0": 5.89}, "flaws_summed_over_these_cells": {"O with 3 bonds": 1, "Si with 5 bonds": 1, "N with 4 bonds": 1, "N with 2 bonds": 1}}, "definitions": "A cell's barrier is the highest top on the lowest chain of hops found that takes the guest from its lowest site to a site at least 10 Å away, and counts from the lowest site. The search, in r²SCAN, pulled the guest from the low sites in many directions, ran elastic bands between some of them, converged the saddles that mattered, and relaxed to both sides of each. The other methods were run only at the first site and r²SCAN's one or two highest tops, so they can miss their own highest. It's that atom's own barrier, with no field and no other defect. The charge is the whole cell's, and the barrier has no correction for its images. The film's strain energy is that of its atoms as they stand, with the guest taken away, over the untouched film. Its lasting change compares the last site with the first, each emptied and relaxed. Two of the film's atoms count as bonded up to 0.33 Å over their covalent radii's sum, unless both are Si, Ge, B or P and they share two or more N, O or C neighbours. A bond is listed as broken or made only if their distance also changes by over 0.5 Å, and a metal's contacts with metals, Si or Ge aren't listed.", "this_charge's_mean_energy_over_the_stablest_at_mid-gap_eV": {"r²SCAN": 0.0, "HSE06": 0.0}, "methods_spread_percent_of_r²SCAN's": 10, "methods_agree_on_the_cells'_order": true, "by_cell": {"cell 1": {"search": "157 pulls and 14 bands met 71 sites and 19 converged saddles, in 6,385 force calls, of which the last 4,083 gained little or nothing.", "r²SCAN": {"lowest_site": {"film's_bonds_changed": {"broken": {"Si–O": 1}}, "neighbours_Å": "O 1.92, N 2.06, Si 2.36, O 2.39", "guest's_Bader_charge_e": 1.13, "cell's_moment_μB": 4.0, "guest's_Hirshfeld_moment_μB": 3.77, "highest_filled_level": {"over_the_film's_valence_edge_eV": 1.84, "share_on_the_guest": 0.75}, "film's_strain_energy_eV": 3.65, "atoms_within_3.6_Å_of_the_guest_xyz": "O 1.52 1.13 0.29; N -2.03 -0.29 -0.19; Si -1.82 1.49 -0.23; O 0.24 -2.22 0.85; Si 1.01 2.24 1.31; O -0.35 1.81 2.15; N -1.02 -2.36 -1.61; Si -2.25 -1.11 -1.72; Si -0.98 -3.05 0.05; N -1.62 -0.18 -2.97; O 1.01 2.48 -2.14; Si -3.28 -1.28 0.43; O 1.70 -1.94 -2.50"}, "highest_top": {"distance_from_the_lowest_site_Å": 8.4, "film's_bonds_changed_since_then": {"broken": {"Si–N": 1}, "made": {"Si–O": 1}}, "neighbours_Å": "N 2.12, O 2.17, O 2.31, N 2.34, Si 2.37, Si 2.51, Si 2.51, N 2.70", "guest's_Bader_charge_e": 0.96, "cell's_moment_μB": 4.0, "guest's_Hirshfeld_moment_μB": 3.77, "highest_filled_level": {"over_the_film's_valence_edge_eV": 2.19, "share_on_the_guest": 0.71}, "lowest_empty_level": {"over_the_film's_valence_edge_eV": 3.68, "share_on_the_guest": 0.3}, "film's_strain_energy_eV": 2.21, "atoms_within_3.6_Å_of_the_guest_xyz": "N -1.40 0.27 1.57; O 1.20 0.48 -1.75; O -1.28 1.76 -0.78; N 1.85 -1.42 0.12; Si 0.19 0.18 2.36; Si -1.28 1.95 0.93; Si 0.55 -2.31 0.81; N -0.40 -2.54 -0.82; Si 2.07 -0.91 -1.49; N 0.26 2.33 1.37; N 0.36 -1.63 2.48; Si -2.66 -0.91 1.82; O -2.61 -2.03 0.61"}, "hops": [{"top_eV": 1.81, "neighbours_at_the_top_Å": "O 1.96, O 2.11", "next_site_eV": 1.17, "neighbours_there_Å": "O 2.15, O 2.20", "guest_moves_Å": 1.6, "film's_largest_move_Å": 1.6, "lesser_sites_passed": 2}, {"top_eV": 1.6, "top_is": "the highest point of a pull or a band, as no saddle converged", "neighbours_at_the_top_Å": "O 2.21, O 2.21, O 2.40", "next_site_eV": 1.34, "neighbours_there_Å": "O 2.21, O 2.21, O 2.33", "guest_moves_Å": 1.4, "film's_largest_move_Å": 0.4}, {"top_eV": 2.26, "neighbours_at_the_top_Å": "O 1.94, O 2.04, N 2.64", "next_site_eV": 1.38, "neighbours_there_Å": "N 1.98, N 2.27, Si 2.44, N 2.51, O 2.61, O 2.64", "guest_moves_Å": 3.9, "film's_largest_move_Å": 0.6, "lesser_sites_passed": 1}, {"top_eV": 2.11, "neighbours_at_the_top_Å": "N 1.96, N 2.14, Si 2.25, N 2.47, Si 2.54, O 2.56, N 2.58", "next_site_eV": 0.96, "neighbours_there_Å": "N 2.02, N 2.15, O 2.29, Si 2.31, O 2.33, N 2.69", "guest_moves_Å": 3.1, "film's_largest_move_Å": 0.5, "lesser_sites_passed": 1}, {"top_eV": 2.41, "neighbours_at_the_top_Å": "N 2.12, O 2.17, O 2.31, N 2.34, Si 2.37, Si 2.51, Si 2.51, N 2.70", "next_site_eV": 1.96, "neighbours_there_Å": "O 2.10, N 2.15, O 2.37, N 2.69", "guest_moves_Å": 3.0, "film's_largest_move_Å": 0.4}, {"top_eV": 2.2, "neighbours_at_the_top_Å": "O 2.11, O 2.38, O 2.39", "next_site_eV": 1.72, "neighbours_there_Å": "O 2.04, O 2.04, N 2.45", "guest_moves_Å": 2.5, "film's_largest_move_Å": 0.1}], "film's_bonds_changed_at_the_end": {"made": {"Si–O": 1}}, "lasting_change_in_the_film_eV": -1.31}}, "cell 2": {"search": "9 paths that a learned potential proposed, 462 pulls (96 of them drawing together atoms of the film that had lost a bond) and 9 bands met 126 sites and 41 converged saddles, in 15,589 force calls, of which the last 7,398 gained little or nothing.", "r²SCAN": {"lowest_site": {"film's_bonds_changed": {"broken": {"Si–N": 1, "Si–O": 3}, "made": {"Si–N": 1, "Si–Si": 1}}, "neighbours_Å": "O 1.92, O 1.97, N 2.01", "cell's_moment_μB": 4.0, "guest's_Hirshfeld_moment_μB": 3.69, "highest_filled_level": {"over_the_film's_valence_edge_eV": 1.44, "share_on_the_guest": 0.79}, "lowest_empty_level": {"over_the_film's_valence_edge_eV": 3.6, "share_on_the_guest": 0.6}, "film's_strain_energy_eV": 5.84, "atoms_within_3.6_Å_of_the_guest_xyz": "O -0.11 -0.66 1.80; O -0.02 0.52 -1.90; N 1.94 -0.51 -0.17; N -2.68 0.82 -0.74; Si 0.56 -0.53 -2.92; Si 2.73 0.33 -1.35; O 0.85 -2.00 -2.27; Si -0.38 -2.05 2.51; Si 3.06 -0.97 1.03; N -1.14 3.27 0.05; N 2.41 2.04 -1.42; Si -3.46 -0.08 0.57; N -2.83 -0.62 2.06"}, "highest_top": {"distance_from_the_lowest_site_Å": 0.4, "film's_bonds_changed_since_then": {"broken": {"Si–N": 1, "Si–Si": 1}, "made": {"Si–N": 1, "Si–O": 3}}, "neighbours_Å": "O 2.10, O 2.14, N 2.63", "guest's_Bader_charge_e": 0.92, "cell's_moment_μB": 4.0, "guest's_Hirshfeld_moment_μB": 4.47, "film's_strain_energy_eV": 1.57, "atoms_within_3.6_Å_of_the_guest_xyz": "O 0.95 0.39 -1.83; O 0.83 -1.26 1.52; N -2.42 0.66 -0.78; N 2.97 -0.54 -0.18; Si 2.54 -1.22 1.25; O 0.95 -2.23 -2.04; N -0.79 3.08 0.06; N -2.36 -0.75 2.02; Si 1.05 -0.82 -2.91; Si -3.23 -0.21 0.57; Si -2.29 2.32 -0.40; Si 2.93 0.32 -1.62; Si 0.02 -2.39 2.52"}, "hops": [{"top_eV": 0.44, "neighbours_at_the_top_Å": "O 1.94, O 1.97, N 2.00", "next_site_eV": 0.26, "neighbours_there_Å": "O 1.94, O 1.97, N 1.99", "guest_moves_Å": 0.1, "film's_largest_move_Å": 1.0}, {"top_eV": 3.46, "neighbours_at_the_top_Å": "O 2.10, O 2.14, N 2.63", "next_site_eV": 2.51, "neighbours_there_Å": "O 2.15, O 2.29, N 2.30", "guest_moves_Å": 0.8, "film's_largest_move_Å": 1.1}, {"top_eV": 3.44, "neighbours_at_the_top_Å": "N 2.19, O 2.24, O 2.53", "next_site_eV": 1.58, "neighbours_there_Å": "N 2.07, Si 2.34, O 2.35, N 2.38, O 2.45", "guest_moves_Å": 5.0, "film's_largest_move_Å": 0.5, "lesser_sites_passed": 1}, {"top_eV": 3.4, "neighbours_at_the_top_Å": "O 2.11, Si 2.47, N 2.52, O 2.60, N 2.65", "next_site_eV": 2.85, "neighbours_there_Å": "N 1.97, O 2.09, Si 2.33", "guest_moves_Å": 2.7, "film's_largest_move_Å": 0.8, "lesser_sites_passed": 1}, {"top_eV": 3.02, "neighbours_at_the_top_Å": "N 2.05, O 2.21, Si 2.33, N 2.49", "next_site_eV": 2.21, "neighbours_there_Å": "N 2.14, N 2.17, Si 2.30, N 2.34, O 2.58", "guest_moves_Å": 0.6, "film's_largest_move_Å": 1.1, "lesser_sites_passed": 1}, {"top_eV": 3.34, "neighbours_at_the_top_Å": "O 2.18, O 2.28, N 2.38, N 2.60, Si 2.67", "next_site_eV": 2.95, "neighbours_there_Å": "O 2.23, O 2.34, O 2.39, O 2.47", "guest_moves_Å": 5.8, "film's_largest_move_Å": 0.2, "lesser_sites_passed": 4}], "film's_bonds_changed_at_the_end": {"broken": {"Si–N": 3, "Si–Si": 1}, "made": {"Si–N": 2, "Si–O": 3}}, "lasting_change_in_the_film_eV": 1.84}}, "cell 3": {"search": "16 paths that a learned potential proposed, 908 pulls (242 of them drawing together atoms of the film that had lost a bond) and 19 bands met 254 sites and 101 converged saddles, in 27,157 force calls, of which the last 7,418 gained little or nothing.", "r²SCAN": {"lowest_site": {"film's_bonds_changed": {"broken": {"Si–N": 4, "Si–O": 2}, "made": {"Si–N": 2, "Si–O": 2, "Si–Si": 1}}, "neighbours_Å": "N 1.92, N 1.95, N 2.00, N 2.33, Si 2.67", "cell's_moment_μB": 4.0, "guest's_Hirshfeld_moment_μB": 3.23, "highest_filled_level": {"over_the_film's_valence_edge_eV": 0.78, "share_on_the_guest": 0.55}, "lowest_empty_level": {"over_the_film's_valence_edge_eV": 2.39, "share_on_the_guest": 0.29}, "film's_strain_energy_eV": 5.9, "atoms_within_3.6_Å_of_the_guest_xyz": "N 0.27 1.38 1.31; N 0.45 -1.89 0.20; N -1.87 0.37 -0.59; N 2.31 0.00 0.34; Si -0.12 -0.68 -2.58; Si 1.88 1.18 1.66; Si 2.03 -1.76 0.77; Si -1.58 1.05 -2.07; N 1.47 0.08 -2.54; Si 2.56 0.67 -1.34; O -0.59 2.35 -1.88; Si -0.13 -2.95 -0.95; N -1.11 -2.11 -2.08; Si -3.01 0.93 0.47; Si -0.71 2.59 1.87; N 2.06 2.34 -1.13; N -2.36 2.32 1.41"}, "highest_top": {"distance_from_the_lowest_site_Å": 8.7, "film's_bonds_changed_since_then": {"broken": {"Si–N": 2, "Si–O": 1}, "made": {"Si–N": 3}}, "neighbours_Å": "N 2.00, O 2.06, N 2.35, N 2.57, Si 2.60", "guest's_Bader_charge_e": 1.06, "cell's_moment_μB": 4.0, "guest's_Hirshfeld_moment_μB": 3.9, "highest_filled_level": {"over_the_film's_valence_edge_eV": 1.1, "share_on_the_guest": 0.66}, "lowest_empty_level": {"over_the_film's_valence_edge_eV": 2.11, "share_on_the_guest": 0.24}, "film's_strain_energy_eV": 3.9, "atoms_within_3.6_Å_of_the_guest_xyz": "N -1.11 1.36 0.97; O -1.05 -0.46 -1.71; N -0.83 -2.14 0.52; Si 0.42 1.93 1.50; Si -1.08 -1.97 -1.19; N 1.93 1.64 0.43; Si -0.79 1.82 -1.69; O 1.00 -1.48 2.55; N 0.78 1.96 -2.32; Si -2.21 -1.64 1.53; O 2.53 -1.84 -0.50; O 0.22 -2.73 -1.80; N -1.67 -0.51 2.79; Si 2.12 2.30 -1.26; Si -2.13 1.15 2.38; N 0.53 1.20 3.14; N -3.26 -0.94 0.49; Si -0.03 -0.50 3.40; O -1.00 3.28 -1.03"}, "hops": [{"top_eV": 0.58, "neighbours_at_the_top_Å": "N 1.93, N 1.93, N 1.98, Si 2.71", "next_site_eV": 0.22, "neighbours_there_Å": "N 1.99, N 2.06, N 2.40, N 2.48, N 2.50", "guest_moves_Å": 1.7, "film's_largest_move_Å": 0.9, "lesser_sites_passed": 1}, {"top_eV": 2.61, "neighbours_at_the_top_Å": "O 1.94, N 2.05, N 2.08, N 2.42, Si 2.45, N 2.57", "next_site_eV": 0.5, "neighbours_there_Å": "O 1.99, N 2.00, N 2.19, O 2.21", "guest_moves_Å": 6.1, "film's_largest_move_Å": 1.5, "lesser_sites_passed": 4}, {"top_eV": 2.73, "neighbours_at_the_top_Å": "O 2.19, O 2.25, N 2.37, N 2.40, O 2.62, Si 2.67", "next_site_eV": 2.31, "neighbours_there_Å": "N 2.28, O 2.29, O 2.32, N 2.41, Si 2.62", "guest_moves_Å": 2.9, "film's_largest_move_Å": 1.0, "lesser_sites_passed": 1}, {"top_eV": 3.04, "neighbours_at_the_top_Å": "N 2.00, O 2.06, N 2.35, N 2.57, Si 2.60", "next_site_eV": 0.3, "neighbours_there_Å": "N 1.91, O 1.97, N 2.06, Si 2.35, Si 2.42", "guest_moves_Å": 3.6, "film's_largest_move_Å": 0.6}, {"top_eV": 1.49, "neighbours_at_the_top_Å": "N 1.99, Si 2.23, N 2.24, N 2.44, Si 3.03", "next_site_eV": 1.23, "neighbours_there_Å": "N 1.96, O 2.07, N 2.09, Si 2.33", "guest_moves_Å": 2.6, "film's_largest_move_Å": 0.5, "lesser_sites_passed": 1}, {"top_eV": 1.61, "neighbours_at_the_top_Å": "N 2.06, N 2.14, O 2.19", "next_site_eV": 1.32, "neighbours_there_Å": "N 2.13, N 2.34, O 2.48, N 2.59", "guest_moves_Å": 1.7, "film's_largest_move_Å": 0.2}], "film's_bonds_changed_at_the_end": {"broken": {"Si–N": 2, "Si–O": 1}, "made": {"Si–N": 3, "Si–O": 1}}, "lasting_change_in_the_film_eV": -5.23}}}, "doubts": ["Some of these results are doubtful; see the notes after them."], "notes_on_the_results": {"doubts": ["At the highest top in cell 2, in r²SCAN, r²SCAN+rVV10, PBEsol, HSE06 and DD-PBE0, an electron lies in the film, away from the guest.", "At the lowest site in cell 2, the guest binds to or undoes a flaw of the cell's own (O with 3 bonds, Si with 5 bonds), which may hold some of the charge, and may be rarer in a real film.", "In cell 2 the guest leaves the film damaged, so a lower way probably exists, which may be a collective one.", "At the lowest site in cell 3, the guest binds to or undoes a flaw of the cell's own (N with 2 bonds), which may hold some of the charge, and may be rarer in a real film."]}, "run_times": ["further relaxations at one charge, in r²SCAN at the searches' cutoff, in our DFT code, 3 runs (111 atoms): 105 to 122 s each on one H100.", "a stretch of the search for hops, in r²SCAN at the searches' cutoff, in our DFT code, 6 runs (111 atoms): 79 to 4,210 s each on one H100.", "bands that could complete a lower chain, in r²SCAN at the searches' cutoff, in our DFT code, 2 runs (111 atoms): 71 to 105 s each on one H100.", "single points in r²SCAN, with the search for lower states, in our DFT code, 12 runs (110 to 111 atoms): 45 to 791 s each on 8 vCPUs (AMD EPYC 9755).", "single points in r²SCAN, then r²SCAN+rVV10, then PBEsol, with the search for lower states, in our DFT code, 8 runs (111 atoms): 153 to 302 s each on 8 vCPUs (AMD EPYC 9755).", "single points in HSE06, then DD-PBE0, with the search for lower states, in our DFT code, 8 runs (111 atoms): 27 to 37 s each on one H100.", "relaxations of the film with the guest taken out, in r²SCAN at the searches' cutoff, in our DFT code, 3 runs (110 atoms): 199 to 297 s each on 4 vCPUs (AMD EPYC 9755).", "searches for saddles and their ends with a learned potential, and not DFT, 4 runs (111 atoms): 204 to 457 s each on one shared H100.", "saddles from proposed paths, in r²SCAN at the searches' cutoff, in our DFT code, 2 runs (111 atoms): 194 to 598 s each on one H100."]}